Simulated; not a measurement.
{"formula": "Ta2NiGa3", "space_group": "P6_3/mmc", "property": "electric field gradients and quadrupole couplings", "method": {"name": "r²SCAN", "program": "our DFT code", "known_error": "In our tests on 74 crystals, 83 quadrupole couplings of various elements lay typically 10% from the measured ones, and within 25% four times in five, though small ones can be far off."}, "notes": ["The gradients are for atoms at rest. Vzz is the tensor's principal value of largest size. A coupling is the size of eQVzz/h, for the isotope's tabulated quadrupole moment Q (Stone, IAEA, INDC(NDS)-0833, 2021).", "Spin–orbit coupling is left out, which can move the gradients at and beside Ta. In our tests it moved some heavy elements' by next to nothing, and Bi's in Bi₂Se₃ by over half.", "The gradient at Ni is less sure than the known error says. In our repeats of gradients over 0.3 × 10²¹ V/m² that passed our other checks, our DFT code's and VASP's sizes differed by over a quarter at 17 of 48 sites of Ni and 12 of 44 of Ir, against 4% of all others."], "caution": "Some of these results are doubtful; see the notes after them.", "structure": {"cell": {"a": 5.047, "c": 7.814}, "sites": [["Ta", "4f", "1/3", "2/3", 0.0672], ["Ni", "2a", 0, 0, 0], ["Ga", "6h", 0.8314, 0.6628, 0.25]], "relaxed_in": "r²SCAN", "starting_structure": "a calculated one from the Alexandria database"}, "values": {"sites": {"Ta": {"Vzz_1e21_V_per_m2": -5.81, "asymmetry": 0.0, "isotope": "181Ta", "quadrupole_coupling_size_MHz": 446, "highest_NQR_line_MHz": 95.5}, "Ni": {"Vzz_1e21_V_per_m2": 1.56, "asymmetry": 0.0, "isotope": "61Ni", "quadrupole_coupling_size_MHz": 6.1, "highest_NQR_line_MHz": 3.05}, "Ga": {"Vzz_1e21_V_per_m2": -5.5, "asymmetry": 0.71, "Vzz_axis": "along c", "isotope": "69Ga", "quadrupole_coupling_size_MHz": 22.7, "highest_NQR_line_MHz": 12.3}}}, "ground_state": {"method": "r²SCAN", "program": "our DFT code", "energy_above_hull_meV_per_atom": 0, "magnetic_order": "none"}, "notes_on_the_results": {"notes": ["By Löwdin's projections, Ga's p orbital along the axis of Vzz holds 0.97 electrons, and the two across it 0.77 each on average. These counts move charge from anions to cations, so they compare only between sites with like neighbours, and to about 0.03 electron. In our tests such counts followed large changes of a gradient, but not always those of about 10%.", "At Ta and Ni, a coarser mesh of k-points may change the gradient by up to a quarter, or by 0.04 × 10²¹ V/m² where it is small."]}, "run_times": {"this_property": ["Our DFT code, r²SCAN single point with electric field gradients (12 atoms, 1,352 k-points): 10 s on 16 vCPUs (AMD EPYC).", "Our DFT code, r²SCAN single point with electric field gradients (12 atoms, 700 k-points): 17 s on 4 vCPUs (AMD EPYC).", "Our DFT code, r²SCAN single point (12 atoms, 700 k-points): 22 s on 4 vCPUs (AMD EPYC).", "Together these used 5.3 vCPU-minutes."]}}